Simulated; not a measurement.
{"formula": "Sr2Au3Ga6", "space_group": "P-62m", "property": "optical response and colour of a metal", "method": {"name": "r²SCAN", "program": "dft", "known_error": "In our tests on 21 metals, its reflectance near 633 nm missed the measured one by 4 percentage points in the median, but by 19 to 28 in copper, TiN and AuAl₂, and in an earlier test by 38 in VN."}, "notes": ["The spectrum is that of independent particles, without local fields or spin–orbit coupling. The free electrons' damping isn't calculated, but taken as 0.1 eV. The transitions between bands are smeared by 0.1 eV, and their lifetimes, which would smooth peaks and dips, are left out.", "A reflectance is a flat surface's at normal incidence, and the colour is that of its mirror reflection in daylight. They and ε are means over polarisations. The film is free-standing and has that mean ε, and the sunlight is AM1.5G. The sphere is far smaller than the wavelength, and a value for a range is a mean over photon energy.", "r²SCAN puts the filled d bands of Au too high, so any transitions from them begin too low, in a true metal by some tenths of an eV.", "The lowest plasmon is taken as the first energy at which ε₁ rises through zero with an ε₂ under 2, or under 5 if that zero is sharp. The strongest peak of energy loss can lie far higher. Over 8 eV ε₁ often grazes zero, so the plasmon can be many eV wide, and another zero could have counted. Its energy hasn't been tested against measurement."], "values": {"unscreened_plasma_energy_of_free_electrons_eV": 3.92, "least_unscreened_plasma_energy_over_polarisations_eV": 3.46, "polarisation_of_plasmon_and_onset": "along c", "lowest_plasmon_eV": 12.46, "interband_onset_eV": null, "reflectance_percent": {"450 nm": 54, "550 nm": 57, "633 nm": 64, "650 nm": 64}, "permittivity_at_633_nm": {"ε1": -7.7, "ε2": 18}, "interband_ε2": {"0.5 eV": 63, "0.75 eV": 59, "1 eV": 60, "1.25 eV": 38, "1.5 eV": 22, "2 eV": 17, "3 eV": 12, "5 eV": 5.1}, "plasmonic_quality_−ε1/ε2_at_633_nm": 0.43, "colour_CIELAB": {"L*": 81, "a*": 5, "b*": 4, "C*": 6}, "sunlight_absorbed_by_an_opaque_piece_percent": 35, "daylight_through_a_10_nm_film_percent": 28, "width_of_hyperbolic_range_eV": 0.0, "absorption_of_a_small_sphere_in_water_um2_per_um3": {"400 to 700 nm": 18, "700 to 1350 nm": 4.3}, "mean_interband_ε2_from_800_to_2500_nm": 48}, "structure": {"cell": {"a": 7.919, "c": 4.321}, "sites": [["Sr", "2c", "1/3", "2/3", 0], ["Au", "3g", 0.3665, 0, 0.5], ["Ga", "3f", 0.1871, 0, 0], ["Ga", "3g", 0.694, 0, 0.5]], "relaxed_in": "r²SCAN", "starting_structure": "a calculated one from the Alexandria database"}, "ground_state": {"method": "r²SCAN", "program": "dft", "energy_above_hull_meV_per_atom": 33, "magnetic_order": "none"}, "notes_on_the_results": {"notes": ["The free electrons' plasma energy is 3.92 eV (3.5 across c and 4.7 along c). The plasmon is given for light polarised along c, where the crystal conducts best. With the transitions between bands, the lowest plasmon lies at 12.46 eV, where that polarisation's ε₁ rises through zero and ε₂, with the free electrons' part, is 0.94.", "For light polarised along c, the ε₂ of the transitions between bands is already over 1 at 0.3 eV, the lowest energy that is looked at, so no onset is given. A clear window, in which it stays under 1 just above the plasmon, is looked for only where the plasmon lies under 5 eV.", "At 633 nm, by axis, ε is −5.4 + 22i across c and −12 + 11i along c. Depending on the polarisation, it reflects 60% across c and 71% along c, a contrast of 11 points.", "The absorption of a small sphere of it in water has no strong, clear peak between 0.5 and 5 eV, but rises to 106 μm² per μm³ by 5 eV. The sphere's plasmon needs ε₁ near −3.5 and a small ε₂.", "From 0.72 eV to 0.86 eV, ε₁ is negative for one polarisation and positive for another. But to count as hyperbolic it has to be larger in size than ε₂ in both, and no such range is 0.05 eV wide. Within that stretch it comes nearest at 0.80 eV, where ε is 2.4 + 59i across c and −7.5 + 72i along c."]}, "run_times": {"this_property": ["r²SCAN single point with independent-particle optics (11 atoms, 360 k-points, 156 bands, k·p interpolation between the k-points): 2.1 min on 4 vCPUs (AMD EPYC)."]}}